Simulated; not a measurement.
{"formula": "Rb4La3SbS8", "space_group": "R-3m", "property": "refractive index and optical absorption", "method": {"name": "r²SCAN+rVV10 by independent particles, moved to HSE06's gap, without excitons, local fields, phonons or spin–orbit coupling", "program": "dft", "known_error": "In our tests on 54 crystals with direct gaps over 1.2 eV, it missed the refractive index measured below the gap by 3% on average, while Abbe numbers were about a quarter too high, and absorption near the edge was often only half the measured."}, "notes": ["If p, d or f levels of Sb form a band edge, spin–orbit coupling mixes them, which can shrink the spread between polarisations. r²SCAN+rVV10 misplaces the f levels of La, so the transitions from or to them are unreliable.", "The onsets share the error of HSE06's gap. In our tests on 150 semiconductors to which it gave 1 to 4 eV, HSE06 missed the measured gap by 0.3 eV on average, and was up to about 1 eV too narrow in ionic ones.", "Coordinates of k are in the reciprocal axes of the conventional cell.", "The remaining notes are on the crystal's structure and ground state.", "The gap in r²SCAN+rVV10 is typically 20 to 30% too narrow, by our tests."], "structure": {"cell": {"a": 8.481, "c": 22.777}, "sites": [["Rb", "3a", 0, 0, 0], ["Rb", "9e", 0.5, 0, 0], ["La", "9d", 0.5, 0, 0.5], ["Sb", "3b", 0, 0, 0.5], ["S", "6c", 0, 0, 0.2342], ["S", "18h", 0.162, 0.838, 0.5662]], "relaxed_in": "r²SCAN+rVV10", "starting_structure": "a calculated one from the Alexandria database"}, "values": {"refractive_index_at_long_wavelengths": 2.32, "electronic_permittivity": 5.4, "refractive_index_at_589_nm": 2.51, "refractive_index_at_589_nm_by_polarisation": {"across c": 2.59, "along c": 2.34}, "birefringence_at_long_wavelengths": 0.177, "birefringence_at_589_nm": 0.253, "abbe_number": 8.3, "onset_of_direct_absorption_at_1_per_μm_eV": 3.01, "onset_above_band_gap_eV": 0.17, "onset_of_direct_absorption_at_10_per_μm_eV": 3.18, "direct_absorption_at_589_nm_per_μm": 0, "efficiency_of_an_ideal_solar_cell_0.5_μm_thick_by_direct_absorption_percent": 4.2}, "ground_state": {"method": "r²SCAN+rVV10", "program": "dft", "energy_above_hull_meV_per_atom": 25, "magnetic_order": "none"}, "notes_on_the_results": {"notes": ["Every transition is moved up by 0.40 eV, which makes the least direct gap 3.01 eV, as in HSE06. The band gap in HSE06 is 2.84 eV, and without phonons nothing is absorbed between the two. The calculated cell is nearly 4 copies of a smaller one, whose bands it folds together, so the least direct gap here may be an indirect gap of that smaller cell.", "The transition across r²SCAN+rVV10's least direct gap, at the zone-boundary point k = (0.5, 0, 0.5) in this cell's folded zone, is allowed: its Kane energy 2|p|²/m is 2.74 eV, as a mean over polarisations (4.0 across c and 0.31 along c).", "Some polarisation reaches 1 per μm at 3.01 eV, and at 3.11 eV all of them do, a spread of 0.10 eV. By axis, it is first reached at 3.01 eV across c and 3.11 eV along c.", "Up to 10 eV, the mean ε₂, smoothed by 0.1 eV, has peaks of 7.2 at 4.5 eV, 8.5 at 5.1 eV, 6.0 at 7.1 eV and 6.2 at 7.8 eV.", "Sunlight (AM1.5G) offers 2.8 mA/cm² above the band gap of 2.84 eV, of which a film 500 nm thick on a mirror, with no reflection at its front, absorbs 1.8 by direct transitions. With only the radiative loss of a perfect absorber with that gap, a film's efficiency would be 4.2%."]}, "run_times": {"this_property": ["HSE06 single point with band energies (16 atoms, 25 k-points, bands at 4 k-points): 50 s on 16 vCPUs (Intel Xeon).", "r²SCAN+rVV10 single point with independent-particle optics (16 atoms, 50 k-points, 186 bands, k·p interpolation between the k-points): 2.0 min on 4 vCPUs (Intel Xeon).", "r²SCAN+rVV10 single point with independent-particle optics (16 atoms, 50 k-points, 1 k-point for the optics, 71 empty bands): 62 s on 4 vCPUs (Intel Xeon).", "Together these used 25 vCPU-minutes."]}}